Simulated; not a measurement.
{"material": "amorphous Nb₇₆Hf₂₄ oxide", "family": "optical oxide films and glasses", "design": {"base": "Nb", "second": "Hf", "second_percent": 24, "third": null, "third_percent": 0, "fourth": null, "fourth_percent": 0}, "nominal_atomic_percent": {"Hf": 7.1, "Nb": 22.49, "O": 70.41}, "method": "One cell of this glass, which learned potentials quenched from the melt and DFT then relaxed. One cell's values scatter about the glass's. Springs kept the hot anions from pairing. So fast a quench leaves more disorder than a real glass has, and the composition may really crystallise or unmix. VASP then calculated the cells in r²SCAN+rVV10 at one k-point, without spin. A cell counts as relaxed if no force is over 0.15 eV/Å. A learned potential proposes how the ions follow a strain or a field, and directions in which it slides are pinned. That can leave one cell's modulus a fifth too high. The moduli are Voigt's averages, an upper bound. Neighbours are counted within 1.32 times the cation's usual distance to its three nearest anions, and their means are over the cations. The mean bond length averages each kind of bond's median. The formation energy is from the elements' crystals and molecules, whose runs had their own cutoff and k-meshes, with no correction. The electrons' responses are plain r²SCAN's. The spectrum is of independent electrons on a finer mesh, with the empty bands raised by HSE06's shift. Tauc's line is fitted where α is 30,000 to 200,000 per cm, and no gap is given where it ends well below the cells' lowest transitions. The index is at 633 nm, from ε∞ in a finite field, with that spectrum's dispersion.", "check_against_measurements": {"summary": "Against measurements on dense films and bulk glasses of oxides and oxynitrides, this method's mean error, and its root-mean-square error in a change, were: density 1% low and 5% (45 cases); Young's modulus 18% low and 21% (29 cases); index 1% high and 3% (34 cases); dielectric constant κ 3% low and 37% (76 cases); Tauc gap 13% low and 23% (31 cases, and 1 with no value). Over amorphous materials of all sorts, they were 1% high and 2% for 50 bond lengths, and 1% high and 13% for 53 coordination numbers. No formation energy or thermal conductivity was compared.", "properties": {"density": {"bar": "met", "least_change_taken_as_resolved": "12%"}, "Young's modulus": {"bar": "missed, with an error in a change of 21% (23% among films), against a bar of 11% and 64% for predicting no change", "least_change_taken_as_resolved": "26%"}, "refractive index": {"bar": "missed, with an error in a change of 4.1% among films, against a bar of 3.5% and 19% for predicting no change", "least_change_taken_as_resolved": "7%"}, "dielectric constant κ": {"bar": "missed, with an error in a change of 37% (45% among films), against a bar of 15% and 90% for predicting no change", "least_change_taken_as_resolved": "57%"}, "Tauc gap": {"bar": "missed, with an error in a change of 23%, against a bar of 9% and 39% for predicting no change", "least_change_taken_as_resolved": "26%"}, "mean bond length": {"bar": "missed, with an error in a change of 2.7% among films, against a bar of 2% and 22% for predicting no change", "least_change_taken_as_resolved": "4%"}, "mean coordination number": {"bar": "missed, with an error in a change of 13% (15% among films), against a bar of 10% and 69% for predicting no change", "least_change_taken_as_resolved": "17%"}}}, "atoms_in_the_cell": {"Hf": 7, "Nb": 22, "O": 69}, "density_g_per_cm3": 5.244, "youngs_modulus_gpa": 75.816, "mean_coordination": 6.0, "mean_bond_length_angstrom": 2.015, "formation_energy_ev_per_atom": -3.043, "static_dielectric_constant": 20.301, "refractive_index": 2.123, "tauc_gap_ev": 4.31, "bulk_modulus_gpa": 62.547, "shear_modulus_gpa": 29.206, "electronic_dielectric_constant": 4.294, "hse06_gap_between_levels_at_gamma_ev": 4.043, "failures": [], "structure_from_the_learned_potential": {"cubic_cell_side_angstrom": 11.181, "positions_angstrom": {"Hf": [[6.328, 1.173, 0.997], [5.487, 10.675, 7.274], [5.162, 4.111, 10.256], [11.057, 7.136, 6.697], [6.627, 8.932, 10.44], [3.684, 10.602, 11.07], [2.944, 0.744, 2.936]], "Nb": [[10.977, 9.843, 3.939], [8.781, 11.015, 8.147], [2.621, 4.912, 1.967], [1.761, 2.208, 0.395], [8.247, 6.149, 10.894], [5.692, 9.996, 3.845], [6.971, 7.203, 2.427], [3.912, 2.547, 5.443], [2.17, 8.599, 2.264], [3.088, 7.347, 10.44], [0.34, 9.194, 10.026], [5.534, 3.893, 3.123], [2.676, 6.12, 4.892], [9.809, 0.846, 10.819], [2.339, 9.093, 7.384], [9.611, 8.822, 1.352], [3.423, 1.867, 8.811], [0.627, 1.058, 6.137], [0.44, 5.14, 10.008], [1.154, 4.075, 7.062], [5.126, 7.159, 7.586], [8.13, 8.126, 5.765]], "O": [[5.776, 10.66, 11.103], [4.377, 0.205, 8.952], [4.589, 4.323, 1.454], [8.698, 9.402, 7.043], [10.296, 0.591, 7.046], [2.109, 2.064, 7.39], [7.885, 7.367, 9.627], [0.245, 8.422, 8.19], [1.539, 0.682, 1.451], [0.177, 8.375, 2.472], [10.242, 8.002, 10.844], [3.812, 5.718, 10.484], [4.07, 6.435, 6.078], [1.344, 4.473, 0.386], [1.583, 10.663, 6.676], [7.193, 0.494, 7.526], [1.284, 3.734, 9.002], [10.549, 10.292, 0.478], [6.474, 7.169, 0.586], [3.319, 2.967, 10.503], [4.132, 10.805, 4.226], [0.918, 5.589, 5.753], [2.25, 9.514, 9.266], [2.301, 0.835, 10.21], [8.168, 10.147, 9.698], [9.154, 6.68, 6.276], [1.456, 5.392, 3.244], [2.716, 6.852, 1.299], [6.51, 9.921, 5.546], [5.598, 5.794, 8.594], [9.082, 1.483, 9.264], [2.324, 2.946, 2.097], [1.198, 6.843, 10.094], [6.679, 2.727, 2.375], [7.841, 9.163, 1.052], [3.526, 9.84, 1.86], [5.879, 8.903, 8.45], [1.754, 7.813, 6.129], [4.553, 1.205, 6.565], [10.475, 8.658, 5.269], [4.043, 9.292, 6.71], [11.065, 2.228, 11.163], [2.818, 4.107, 6.007], [2.786, 7.665, 3.788], [4.617, 3.225, 8.458], [1.796, 9.025, 0.288], [1.661, 10.138, 3.494], [5.984, 2.407, 10.733], [9.832, 5.088, 10.442], [10.756, 10.739, 9.337], [0.065, 5.541, 8.021], [7.041, 4.818, 10.771], [4.448, 8.628, 10.709], [11.01, 0.468, 4.548], [9.527, 10.119, 2.867], [4.312, 2.224, 3.57], [8.043, 8.08, 3.846], [6.558, 7.32, 6.266], [5.526, 8.252, 3.022], [11.164, 2.98, 6.255], [6.65, 5.533, 3.107], [3.338, 7.402, 8.439], [3.82, 5.149, 3.625], [5.424, 3.658, 5.099], [8.38, 1.016, 0.729], [4.163, 0.979, 1.198], [8.839, 6.828, 1.524], [6.526, 11.124, 2.748], [2.234, 1.601, 4.756]]}}, "structure_relaxed_by_dft": {"cubic_cell_side_angstrom": 11.167, "positions_angstrom": {"Hf": [[6.323, 1.199, 0.974], [5.506, 10.606, 7.242], [5.187, 4.107, 10.062], [11.023, 7.148, 6.698], [6.61, 8.94, 10.443], [3.647, 10.615, 11.12], [2.878, 0.858, 2.915]], "Nb": [[10.952, 9.855, 3.925], [8.76, 11.029, 8.131], [2.631, 4.9, 1.967], [1.825, 2.227, 0.267], [8.213, 6.158, 10.877], [5.544, 9.995, 3.779], [6.944, 7.163, 2.451], [3.865, 2.557, 5.531], [2.206, 8.621, 2.291], [3.119, 7.319, 10.457], [0.351, 9.172, 10.051], [5.501, 3.873, 3.186], [2.632, 6.102, 4.912], [9.804, 0.8, 10.81], [2.336, 9.07, 7.407], [9.598, 8.754, 1.385], [3.533, 1.773, 8.697], [0.64, 1.063, 6.134], [0.42, 5.159, 10.013], [1.121, 4.07, 7.1], [5.126, 7.16, 7.542], [8.123, 8.13, 5.723]], "O": [[5.765, 10.654, 11.113], [4.444, 0.112, 8.954], [4.524, 4.287, 1.54], [8.625, 9.415, 7.009], [10.29, 0.56, 7.035], [2.139, 2.115, 7.355], [7.874, 7.387, 9.61], [0.246, 8.418, 8.197], [1.747, 0.558, 1.223], [0.186, 8.368, 2.509], [10.233, 7.953, 10.857], [3.904, 5.708, 10.495], [4.038, 6.448, 6.076], [1.408, 4.48, 0.361], [1.63, 10.673, 6.701], [7.168, 0.516, 7.509], [1.175, 3.687, 9.036], [10.563, 10.234, 0.488], [6.458, 7.167, 0.592], [3.348, 2.988, 10.343], [4.06, 10.929, 4.227], [0.869, 5.584, 5.761], [2.23, 9.519, 9.285], [2.364, 0.85, 10.071], [8.176, 10.168, 9.705], [9.123, 6.684, 6.273], [1.457, 5.35, 3.268], [2.724, 6.824, 1.325], [6.431, 9.924, 5.455], [5.596, 5.76, 8.525], [9.101, 1.49, 9.254], [2.254, 2.867, 2.042], [1.225, 6.865, 10.111], [6.624, 2.702, 2.41], [7.854, 9.153, 1.03], [3.659, 9.769, 1.924], [5.886, 8.873, 8.434], [1.734, 7.813, 6.129], [4.454, 1.132, 6.64], [10.451, 8.685, 5.282], [4.041, 9.232, 6.695], [11.1, 2.152, 11.158], [2.774, 4.147, 6.028], [2.758, 7.665, 3.805], [4.685, 3.187, 8.295], [1.841, 9.01, 0.333], [1.644, 10.201, 3.41], [5.967, 2.409, 10.662], [9.816, 5.087, 10.48], [10.748, 10.706, 9.326], [0.087, 5.579, 8.051], [7.014, 4.824, 10.712], [4.439, 8.638, 10.704], [10.997, 0.489, 4.541], [9.506, 10.12, 2.858], [4.207, 2.322, 3.618], [8.083, 8.05, 3.795], [6.534, 7.336, 6.209], [5.506, 8.179, 3.065], [11.123, 2.975, 6.29], [6.646, 5.49, 3.135], [3.348, 7.397, 8.454], [3.801, 5.154, 3.673], [5.387, 3.618, 5.196], [8.385, 1.006, 0.74], [4.207, 1.018, 1.227], [8.814, 6.796, 1.533], [6.462, 11.072, 2.705], [2.17, 1.661, 4.772]]}}, "run_times": ["melt and quench on the learned potential PET-MAD-S 1.6 (with VASP's single points, to correct its pressure), 6 runs (98 atoms): 4,657 to 8,881 s each on 4 vCPUs (AMD EPYC).", "r²SCAN+rVV10 relaxation in VASP, 6 runs (98 atoms): 535 to 3,553 s each on 16 vCPUs (AMD EPYC).", "r²SCAN response to a field in VASP, 4 runs (98 atoms): 2,822 to 4,030 s each on 16 vCPUs (AMD EPYC).", "r²SCAN response to a field in VASP (again, by damped steps, as the Born charges had missed their sum rule), 2 runs (98 atoms): 5,031 to 7,623 s each on 16 vCPUs (AMD EPYC).", "r²SCAN+rVV10 force constants in VASP, 4 runs (98 atoms): 770 to 1,089 s each on 16 vCPUs (AMD EPYC).", "r²SCAN+rVV10 elastic constants in VASP, 6 runs (98 atoms): 1,059 to 2,060 s each on 16 vCPUs (AMD EPYC).", "HSE06 levels in VASP, 4 runs (98 atoms): 276 to 355 s each on 16 vCPUs (AMD EPYC).", "r²SCAN optical spectrum in VASP, 4 runs (98 atoms): 828 to 1,085 s each on 16 vCPUs (AMD EPYC)."]}